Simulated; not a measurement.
{"formula": "CuSO4", "space_group": "Pnma", "property": "magnetic ground state among collinear orders", "method": {"name": "r²SCAN", "program": "dft", "known_error": "On insulators without a U in our tests, it told rightly whether a magnet has a net moment or is an antiferromagnet in 124 of 135, missed measured ordered moments by 0.4 μB on average, and gave an order to 9 of 22 that really have none."}, "notes": ["The moments are spins alone, and a site's is that within a sphere whose radius is about 0.4 of its atom's shortest bond.", "A label such as O3 counts that element's sites, in the structure's order."], "caution": "Some of these results are doubtful; see the notes after them.", "structure": {"cell": {"a": 8.385, "b": 6.662, "c": 4.878}, "sites": [["Cu", "4a", 0, 0, 0], ["S", "4c", 0.1837, 0.25, 0.447], ["O", "4c", 0.1305, 0.25, 0.7304], ["O", "4c", 0.3662, 0.25, 0.4332], ["O", "8d", 0.1334, 0.0651, 0.3059]], "relaxed_in": "r²SCAN", "starting_structure": "a measured one from the Crystallography Open Database"}, "values": {"magnetic_order": "antiferromagnetic", "kind_of_order_is_decided_in_this_method": true, "net_moment_μB_per_formula_unit": 0.0, "site_moments_μB": {"Cu": [0.71, -0.71], "O3": [0.03, -0.03]}, "list_of_orders": [{"order": "the ground state's order (spins opposed in all of the Cu–Cu pairs at 3.32 Å and none at 4.86 Å)", "energy_meV_per_magnetic_atom": -13.7}, {"order": "spins opposed in all of the Cu–Cu pairs at 3.32 Å and 2/3 at 4.86 Å", "energy_meV_per_magnetic_atom": -12.2}, {"order": "spins opposed in half of the Cu–Cu pairs at 3.32 Å and 2/3 at 4.86 Å", "energy_meV_per_magnetic_atom": -11.0}, {"order": "spins opposed in all of the Cu–Cu pairs at 3.32 Å and 1/3 at 4.86 Å", "energy_meV_per_magnetic_atom": -10.0}, {"order": "parallel spins", "energy_meV_per_magnetic_atom": 0}]}, "measured": ["The measured ordered moment of its Cu atoms is about 1 μB, by neutron diffraction (Almodovar et al., Journal de Physique, 1963). The order that was measured isn't listed here, so this moment says nothing for or against the calculated order.", "An ordered moment that is measured by neutrons includes the orbital part, and in an antiferromagnet is lowered by zero-point fluctuations of the spins, while a calculated one is the spin within a sphere."], "ground_state": {"method": "r²SCAN", "program": "dft", "energy_above_hull_meV_per_atom": 0}, "notes_on_the_results": {"notes": ["By their coarse meshes of k-points, the list's energies can be several meV off.", "Spins are opposed in all of the Cu–Cu pairs at 3.33 Å. The spins form alternating (010) layers, 3.3 Å apart.", "This is the lowest state found from 16 collinear starts. The list's distances and energies, per Cu, are from rougher runs with fewer k-points, on the structure relaxed from parallel spins. With the two compared states relaxed and with the full k-points, this state lies 14.6 meV per Cu below parallel spins. The list leaves out further states, from −8.5 up.", "Without a U, the gap in r²SCAN of a compound with moments on an open d shell can be several times too narrow."]}}